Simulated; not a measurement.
{"formula": "Fe3Al2Si4", "space_group": "Cmcm", "property": "phonon spectrum", "method": {"name": "harmonic phonons by finite displacements in r²SCAN", "program": "The DFT code for the forces and phonopy 4.13 for the interpolation, with our own scripts for the force constants and sums", "known_error": "In our tests on crystals that r²SCAN makes metals without moments, the entropy at 298 K was typically 2% from the measured one and at worst 13% too low (13 crystals), the highest optical frequency at Γ, without any longitudinal shift, typically 4% and at worst 14% (14), and the zone's boundary wasn't tested."}, "notes": ["The force constants are from frozen waves at 14 distinct wavevectors, on a superlattice that is at least 14 Å across.", "The k-mesh stands for a supercell 44 Å across, and not the 48 or more that we aim at in a metal, to keep within our limits on one calculation's memory and time.", "The electrons are smeared by 0.15 eV, which weakens any anomaly that comes from the Fermi surface.", "The sums over the modes are given whether or not the crystal survives to each temperature, and leave out anharmonicity, thermal expansion and the electrons' part.", "The k-points can move a metal's low modes far: in our tests a denser mesh raised one by half in one metal, and made a large imaginary one real in another.", "An instability that the Fermi surface causes between the calculated wavevectors could be missed, as could a weak one to a uniform strain.", "The Debye temperature is that of a Debye spectrum with the same mean frequency, and can lie far from the usual one, which rests on the sound waves.", "The dispersion's lines are in the reciprocal axes of the conventional cell, and run from Γ up to the wave that doubles the primitive cell. A point with * is interpolated, which is least sure for the lowest branches, and can make a real mode imaginary.", "Wavevectors q are in the reciprocal axes of the conventional cell. After ≡ comes the shortest equivalent one.", "The remaining notes are on the crystal's structure and ground state.", "r²SCAN puts the magnetic metals Cr, Fe and Co too low in energy beside many of their compounds, so one that has been made can seem unstable, most of all where that element is among its competing phases."], "structure": {"cell": {"a": 3.626, "b": 12.121, "c": 9.977}, "sites": [["Fe", "4c", 0, 0.1471, 0.25], ["Fe", "8f", 0, 0.35, 0.1258], ["Al", "8f", 0, 0.4425, 0.6097], ["Si", "4c", 0, 0.7585, 0.25], ["Si", "4c", 0, 0.9539, 0.25], ["Si", "8f", 0, 0.1809, 0.0134]], "relaxed_in": "r²SCAN", "starting_structure": "a measured one from the Crystallography Open Database"}, "values": {"has_imaginary_modes": false, "highest_frequency_cm-1": 496, "optical_frequencies_at_gamma_cm-1": [125, 140, 151, 152, 162, 181, 193, 196, 220, 221, 224, 235, 244, 245, 254, 264, 268, 278, 285, 288, 289, 289, 293, 305, 311, 315, 323, 324, 324, 328, 328, 330, 344, 350, 351, 381, 385, 392, 398, 399, 402, 412, 419, 422, 426, 429, 439, 455, 457, 481, 481], "frequencies_at_zone_boundary_cm-1": {"q = (0, 0, 1/2)": [75, 75, 80, 80, 132, 132, 168, 168, 181, 181, 205, 205, 227, 227, 233, 233, 246, 246, 269, 269, 278, 278, 290, 290, 304, 304, 310, 310, 318, 318, 330, 330, 332, 332, 335, 335, 339, 339, 394, 394, 394, 394, 400, 400, 420, 420, 424, 424, 427, 427, 456, 456, 481, 481], "q = (1, 0, 0) ≡ (0, 1, 0)": [98, 106, 134, 145, 152, 156, 170, 185, 185, 186, 189, 209, 210, 214, 222, 228, 246, 250, 254, 261, 266, 267, 272, 278, 280, 303, 304, 306, 309, 324, 330, 333, 335, 350, 351, 351, 353, 357, 382, 383, 389, 391, 398, 415, 417, 418, 421, 422, 422, 432, 456, 460, 486, 489], "q = (1, 0, 1/2) ≡ (0, 1, 1/2)": [125, 125, 143, 143, 151, 151, 161, 161, 192, 192, 198, 198, 220, 220, 231, 231, 244, 244, 251, 251, 257, 257, 273, 273, 288, 288, 293, 293, 334, 334, 335, 335, 341, 341, 348, 348, 357, 357, 386, 386, 387, 387, 410, 410, 420, 420, 420, 420, 425, 425, 458, 458, 487, 487], "q = (1/2, 1/2, 0)": [137, 139, 176, 176, 184, 186, 186, 188, 199, 212, 219, 221, 225, 229, 229, 233, 240, 246, 248, 256, 260, 260, 261, 266, 273, 283, 291, 292, 302, 306, 313, 314, 332, 333, 342, 352, 359, 360, 372, 375, 387, 394, 402, 404, 408, 412, 430, 432, 474, 479, 481, 490, 492, 495], "q = (1/2, 1/2, 1/2)": [139, 139, 171, 171, 187, 187, 197, 197, 208, 208, 218, 218, 221, 221, 224, 224, 237, 237, 259, 259, 264, 264, 271, 271, 277, 277, 285, 285, 300, 300, 314, 314, 336, 336, 344, 344, 361, 361, 378, 378, 389, 389, 399, 399, 412, 412, 432, 432, 478, 478, 485, 485, 492, 492]}, "dispersion_cm-1": {"(ζ, 0, 0)": {"ζ = 0": [0, 0, 0, 125, 140, 151, 152, 162, 181, 193, 196, 220, 221, 224, 235, 244, 245, 255, 264, 268, 278, 285, 288, 289, 289, 293, 305, 311, 315, 323, 324, 324, 328, 328, 329, 344, 350, 351, 381, 385, 392, 397, 399, 402, 412, 419, 422, 426, 429, 439, 455, 457, 481, 481], "ζ = 1/2": [137, 139, 175, 176, 180, 182, 191, 197, 199, 210, 212, 214, 221, 231, 234, 235, 240, 253, 254, 256, 259, 260, 263, 266, 275, 277, 281, 291, 306, 308, 312, 316, 318, 342, 352, 354, 354, 358, 372, 372, 389, 395, 395, 407, 408, 410, 432, 440, 476, 478, 482, 482, 495, 496], "ζ = 1": [98, 106, 134, 145, 152, 156, 170, 185, 185, 186, 189, 209, 210, 214, 222, 228, 246, 250, 254, 261, 266, 267, 272, 278, 280, 303, 304, 306, 309, 324, 330, 333, 335, 350, 351, 351, 353, 357, 382, 383, 389, 391, 398, 415, 417, 418, 421, 422, 422, 432, 456, 460, 486, 489]}, "(0, ζ, 0)": {"ζ = 0": [0, 0, 0, 125, 140, 151, 152, 162, 181, 193, 196, 220, 221, 224, 235, 244, 245, 255, 264, 268, 278, 285, 288, 289, 289, 293, 305, 311, 315, 323, 324, 324, 328, 328, 329, 344, 350, 351, 381, 385, 392, 397, 399, 402, 412, 419, 422, 426, 429, 439, 455, 457, 481, 481], "ζ = 1/2": [60, 64, 112, 133, 147, 160, 160, 171, 177, 179, 183, 211, 216, 222, 231, 243, 254, 259, 263, 268, 269, 271, 276, 287, 293, 295, 300, 302, 312, 321, 326, 328, 332, 345, 346, 347, 353, 362, 369, 383, 395, 397, 397, 407, 414, 419, 420, 423, 427, 438, 455, 458, 482, 485], "ζ = 1": [98, 106, 134, 145, 152, 156, 170, 185, 185, 186, 189, 209, 210, 214, 222, 228, 246, 250, 254, 261, 266, 267, 272, 278, 280, 303, 304, 306, 309, 324, 330, 333, 335, 350, 351, 351, 353, 357, 382, 383, 389, 391, 398, 415, 417, 418, 421, 422, 422, 432, 456, 460, 486, 489]}, "(0, 0, ζ)": {"ζ = 0": [0, 0, 0, 125, 140, 151, 152, 162, 181, 193, 196, 220, 221, 224, 235, 244, 245, 255, 264, 268, 278, 285, 288, 289, 289, 293, 305, 311, 315, 323, 324, 324, 328, 328, 329, 344, 350, 351, 381, 385, 392, 397, 399, 402, 412, 419, 422, 426, 429, 439, 455, 457, 481, 481], "ζ = 1/4*": [38, 41, 70, 109, 115, 156, 159, 171, 181, 197, 200, 207, 216, 223, 236, 241, 244, 250, 265, 271, 279, 283, 283, 292, 295, 302, 309, 311, 314, 319, 322, 326, 330, 330, 332, 340, 346, 347, 388, 388, 392, 397, 400, 405, 408, 422, 423, 425, 428, 435, 455, 457, 481, 481], "ζ = 1/2": [75, 75, 80, 80, 132, 132, 168, 168, 181, 181, 205, 205, 227, 227, 233, 233, 246, 246, 269, 269, 278, 278, 290, 290, 304, 304, 310, 310, 318, 318, 330, 330, 332, 332, 335, 335, 339, 339, 394, 394, 394, 394, 400, 400, 420, 420, 424, 424, 427, 427, 456, 456, 481, 481]}}, "density_of_states": {"bin_width_cm-1": 25, "percent_of_modes": [0, 0, 0, 1, 1, 4, 5, 7, 7, 8, 10, 8, 8, 9, 5, 7, 7, 5, 3, 6]}, "mean_frequency_cm-1": 304, "mean_frequency_by_element_cm-1": {"Fe": 264, "Al": 310, "Si": 329}, "debye_temperature_of_the_mean_frequency_K": 582, "widest_gap_cm-1": 0, "zero_point_energy_meV_per_atom": 56.4, "vibrational_free_energy_meV_per_atom": {"50 K": 56, "100 K": 56, "200 K": 48, "298 K": 32, "600 K": -55, "1000 K": -229}, "vibrational_entropy_J_per_K_mol_atoms": {"50 K": 0.4, "100 K": 3.2, "200 K": 11.8, "298 K": 19.3, "600 K": 35.1, "1000 K": 47.4}, "isochoric_heat_capacity_J_per_K_mol_atoms": {"50 K": 1.5, "100 K": 7.6, "200 K": 16.9, "298 K": 20.7, "600 K": 23.8, "1000 K": 24.5}, "isochoric_specific_heat_at_298_K_J_per_g_K": 0.558, "mean_on_site_force_constant_N_per_m": {"Fe": 250, "Al": 167, "Si": 200}, "rms_displacement_along_one_axis_at_298_K_Å": {"Fe": 0.055, "Al": 0.069, "Si": 0.067}, "rms_displacement_along_one_axis_at_0_K_Å": {"Fe": 0.036, "Al": 0.048, "Si": 0.046}, "rms_displacement_by_axis_at_298_K_Å": {"Fe": {"a": 0.058, "b": 0.054, "c": 0.052}, "Al": {"a": 0.07, "b": 0.067, "c": 0.069}, "Si": {"a": 0.06, "b": 0.063, "c": 0.077}}}, "ground_state": {"method": "r²SCAN", "program": "dft", "energy_above_hull_meV_per_atom": 26, "magnetic_order": "none"}, "notes_on_the_results": {"notes": ["The zone's boundary is listed only where a wave doubles the cell. The softest mode there has 48% of its kinetic energy on Fe, 35% on Si and 17% on Al, and moves the atoms mostly along b.", "The spectrum has no gap wider than 6 cm⁻¹."]}, "run_times": {"this_property": ["r²SCAN single point, 166 runs: from 15 s (18 atoms, 384 k-points) to 8.2 min (72 atoms, 96 k-points) on 16 vCPUs, summing to 9.6 h.", "phonopy, phonon spectrum and thermal properties from given force constants (18 atoms): 2 s on 4 vCPUs (AMD EPYC).", "phonopy, phonon density of states from given force constants (18 atoms): 2 s on 4 vCPUs (AMD EPYC).", "phonopy, phonon dispersion from given force constants (18 atoms): 1 s on 4 vCPUs (AMD EPYC).", "Together these used 153 vCPU-hours."]}}